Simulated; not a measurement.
{"formula": "NbNi9Al2", "space_group": "P4/mmm", "property": "relaxed structure and formation energy", "method": {"name": "r²SCAN", "program": "dft", "known_error": "On magnetic metals in our tests, it missed measured formation enthalpies by 0.08 eV per atom and volumes by 2% on average. Its competing phases and elements may have used any of our builds. Put on one zero, their energies agreed within 0.13 meV per atom in nine of ten, but about one magnetic run in fifty ended in another state."}, "notes": ["A learned potential took the relaxation's first steps, and DFT finished it. No distortion of lower symmetry was looked for, except any that an order of spins or orbitals brings, so the crystal may be unstable against one.", "The hull is built from a list of measured and predicted phases of these elements, in the same method. Most of those were relaxed by a learned potential and then loosely by DFT, which in a few left the potential's cell as it was.", "In our tests the cohesive energies of 22 transition metals missed by 0.4 eV per atom on average, and a compound carries its elements' errors in proportion.", "The states at the Fermi level are averaged over about 0.1 eV.", "A label such as Ni1 counts that element's sites, in the structure's order.", "The formation energy is relative to bcc Nb, ferromagnetic fcc Ni and fcc Al.", "Our list of phases has no other structure of this formula, so none was compared.", "The relaxed crystal is itself among the listed phases, one from the Materials Project."], "caution": "Some of these results are doubtful; see the notes after them.", "structure": {"cell": {"a": 3.581, "c": 10.574}, "sites": [["Nb", "1a", 0, 0, 0], ["Ni", "1c", 0.5, 0.5, 0], ["Ni", "2e", 0, 0.5, 0.5], ["Ni", "2h", 0.5, 0.5, 0.3367], ["Ni", "4i", 0, 0.5, 0.1718], ["Al", "2g", 0, 0, 0.3392]], "relaxed_in": "r²SCAN", "before_relaxation": {"source": "a calculated one from the Materials Project", "space_group": "P4/mmm", "cell": {"a": 3.584, "c": 10.574}, "sites": [["Nb", "1a", 0, 0, 0], ["Ni", "1c", 0.5, 0.5, 0], ["Ni", "2e", 0, 0.5, 0.5], ["Ni", "2h", 0.5, 0.5, 0.3372], ["Ni", "4i", 0, 0.5, 0.1729], ["Al", "2g", 0, 0, 0.3397]]}}, "values": {"formation_energy_eV_per_atom": -0.393, "energy_above_hull_meV_per_atom": 0, "cohesive_energy_eV_per_atom": 5.02, "band_gap_eV": 0.0, "states_at_fermi_level_per_eV_per_atom": 0.46, "unenhanced_sommerfeld_coefficient_mJ_per_K2_per_mol_of_atoms": 1.09, "density_g_per_cm3": 8.27, "volume_Å3_per_atom": 11.3, "magnetic_order": "ferromagnetic", "kind_of_order_is_decided_in_this_method": false, "net_moment_μB_per_formula_unit": 0.74, "dimensions_of_bonding": 3, "is_polar": false, "nearest_neighbours_Å": {"Ni–Al": 2.47, "Ni–Ni": 2.49, "Nb–Ni": 2.53}, "neighbours": {"Nb": "12 Ni (4 at 2.53 and 8 at 2.55 Å) [cuboctahedron]", "Ni1": "4 Nb at 2.53 Å and 8 Ni at 2.55 Å [cuboctahedron]", "Ni2": "4 Al at 2.47 Å and 8 Ni (4 at 2.49 and 4 at 2.53 Å) [cuboctahedron]", "Ni3": "8 Ni (4 at 2.49 and 4 at 2.50 Å) and 4 Al at 2.53 Å [cuboctahedron]", "Ni4": "8 Ni (2 at 2.50, 4 at 2.53 and 2 at 2.55 Å), 2 Al at 2.52 Å and 2 Nb at 2.55 Å [cuboctahedron]", "Al": "12 Ni (4 at 2.47, 4 at 2.52 and 4 at 2.53 Å) [cuboctahedron]"}, "shortest_distances_of_other_pairs_Å": {"Al–Al": 3.4, "Nb–Nb": 3.58, "Nb–Al": 3.59}, "lowest_mixture_of_other_formulas": [{"formula": "NbNi12Al3", "space_group": "P4/mmm", "share_of_atoms": 0.667, "formation_energy_eV_per_atom": -0.399, "structure_is_from": "Alexandria"}, {"formula": "NbNi6Al", "space_group": "P4/mmm", "share_of_atoms": 0.333, "formation_energy_eV_per_atom": -0.372, "structure_is_from": "Alexandria"}], "energy_above_that_mixture_meV_per_atom": -2}, "notes_on_the_results": {"notes": ["The magnetic order is undecided, since the lowest states are too close to rank with confidence. DFT often gives a metal weak moments that the real one lacks, so this one's may not be real."]}, "run_times": {"relaxation_and_ground_state": ["The learned potential PET-OMat, first guess at the structure, which DFT may not use (12 atoms): 11 s on 4 vCPUs (AMD EPYC).", "r²SCAN single point, 7 runs (12 atoms): from 11 s (256 k-points, light settings) to 51 s (256 k-points, spin-polarised, light settings) on 4 vCPUs, summing to 2.9 min.", "r²SCAN single point, 10 runs (spin-polarised): from 10 s to 55 s (both of those: 24 atoms, 128 k-points, light settings) on 16 vCPUs, summing to 4.7 min.", "r²SCAN relaxation (12 atoms, 288 k-points, spin-polarised, 5 steps): 39 s on 4 vCPUs (AMD EPYC).", "r²SCAN single point with band energies (12 atoms, 784 k-points, bands at 164 k-points, spin-polarised): 18 s on 16 vCPUs (AMD EPYC).", "Together these used 94 vCPU-minutes."]}}